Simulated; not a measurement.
{"formula": "GdY2Mg3HgAl2", "space_group": "Amm2", "property": "Mössbauer parameters", "of": {"nucleus": "155Gd"}, "method": {"name": "r²SCAN", "program": "dft", "known_error": "In our tests its isomer shifts missed 17 measured ones by 0.02 mm/s on average, of a range of 0.7."}, "notes": ["The parameters are for atoms at rest. Velocities are for the γ ray of 86.5 keV. The coupling is eQVzz, for the ground level's tabulated quadrupole moment Q of +1270 mb (Stone, IAEA, INDC(NDS)-0833, 2021).", "The isomer shift is against a source in SmPd₃, from the density at the nucleus by a straight line that is fitted to the measured shifts of 17 sites. Thirteen of those sites are in closely related silicides, and none is in an oxide. In our tests on three metals, Vzz was 0.4 to 1.6 times the measured one.", "Spin–orbit coupling is left out, which can move the gradients at and beside Gd and Hg. In our tests it moved some heavy elements' by next to nothing, and Bi's in Bi₂Se₃ by over half.", "The gradients are those of the magnetic state, whose order, uneven filling of the orbitals or slight distortion can give a site a gradient or an asymmetry that the structure's symmetry forbids.", "Where the asymmetry is near 1, the signs and Vzz's axis say little.", "The remaining notes are on the crystal's structure and ground state.", "r²SCAN can choose the wrong magnetic order in a metal."], "structure": {"cell": {"a": 4.542, "b": 12.851, "c": 7.388}, "sites": [["Gd", "2a", 0, 0, 0], ["Y", "4d", 0, 0.2117, 0.3648], ["Mg", "2b", 0.5, 0, 0.3331], ["Mg", "4e", 0.5, 0.1212, 0.6975], ["Hg", "2a", 0, 0, 0.5739], ["Al", "4e", 0.5, 0.1672, 0.0766]], "relaxed_in": "r²SCAN", "starting_structure": "a calculated one from the Open Quantum Materials Database"}, "values": {"sites": {"Gd": {"isomer_shift_mm_per_s": 0.4, "quadrupole_coupling_mm_per_s": -4.45, "Vzz_1e21_V_per_m2": -10.1, "asymmetry": 0.82, "Vzz_axis": "along b"}}}, "ground_state": {"method": "r²SCAN", "program": "dft", "energy_above_hull_meV_per_atom": 0, "magnetic_order": "antiferromagnetic"}, "notes_on_the_results": {"notes": ["No hyperfine field is given, since in our tests at Eu and Gd its contact part was 3 to 8 times the whole measured field."]}, "run_times": {"this_property": ["r²SCAN single point with electric field gradients, 2 runs (18 atoms, spin-polarised): 2.9 min (210 k-points) and 4.1 min (440 k-points) on 16 vCPUs (Intel Xeon)."]}}